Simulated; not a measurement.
{"formula": "AgAl(SO4)2", "space_group": "C2/m", "property": "electronic permittivity and Born charges", "method": {"name": "HSE06 perturbation theory, with the ions held, on the structure from r²SCAN", "program": "dft", "known_error": "In our tests of HSE06 on 19 crystals without moments, the electronic permittivity was typically 2% from the measured one, and at worst 35% too low."}, "notes": ["The indices and the reflectance, at normal incidence, hold well below the gap and above the vibrations, and the polarisability is by Clausius and Mossotti's relation. A single permittivity is a mean over directions, and the single index and the reflectance follow from the mean electronic permittivity. The principal indices are listed lowest first, and the birefringence is their spread.", "Tensors have x along a and y in the plane of a and b, and a Born tensor is that of the atom at its site's listed position, with a row for each direction of the field. An element's sites are numbered in the structure's order.", "The structure's stability wasn't tested in HSE06.", "The remaining notes are on the crystal's structure and ground state.", "r²SCAN puts Cu's and Ag's filled d levels too high, so such a compound's gap is typically 0.8 to 1.5 eV too narrow, and can close."], "values": {"electronic_permittivity": 2.6, "refractive_index": 1.61, "principal_refractive_indices": [1.602, 1.615, 1.625], "birefringence": 0.023, "reflectance_below_the_gap": 0.055, "electronic_polarisability_Å3_per_formula_unit": 12.0, "electronic_permittivity_tensor": [[2.6, 0, 0.04], [0, 2.61, 0], [0.04, 0, 2.61]], "born_charges_e": [{"site": "Ag", "mean": 1.42, "tensor": [[1.46, 0, -0.05], [0, 1.27, 0], [0.21, 0, 1.54]]}, {"site": "Al", "mean": 3.49, "tensor": [[3.56, 0, 0.57], [0, 3.68, 0], [-0.5, 0, 3.22]]}, {"site": "S", "mean": 3.79, "tensor": [[3.71, 0, 0], [0, 3.98, 0], [0.07, 0, 3.67]]}, {"site": "O1", "mean": -1.59, "tensor": [[-2.18, 0, 0.78], [0, -1.01, 0], [0.81, 0, -1.59]]}, {"site": "O2", "mean": -1.33, "tensor": [[-1.29, 0, -0.49], [0, -0.93, 0], [-0.45, 0, -1.78]]}, {"site": "O3", "mean": -1.66, "tensor": [[-1.37, -0.78, -0.27], [-0.77, -2.26, -0.31], [-0.14, -0.31, -1.34]]}]}, "structure": {"cell": {"a": 7.917, "b": 5.048, "c": 7.249, "beta": 88.93}, "sites": [["Ag", "2a", 0, 0, 0], ["Al", "2c", 0, 0, 0.5], ["S", "4i", 0.3564, 0, 0.29], ["O", "4i", 0.2275, 0, 0.4394], ["O", "4i", 0.2888, 0, 0.1065], ["O", "8j", 0.0347, 0.2613, 0.6851]], "relaxed_in": "r²SCAN", "starting_structure": "a calculated one, made by putting other elements into a structure from the Materials Project or the Crystallography Open Database and relaxing it with the learned potential PET-OMat"}, "ground_state": {"method": "r²SCAN", "program": "dft", "energy_above_hull_meV_per_atom": 5, "magnetic_order": "none"}, "run_times": {"this_property": ["HSE06 single point (12 atoms, 18 k-points): 8 s on 16 vCPUs (AMD EPYC).", "HSE06 DFPT permittivity and Born charges with their ground state (12 atoms, 18 k-points, further k-points of its own for the field's response): 32 s on 16 vCPUs (AMD EPYC).", "Together these used 11 vCPU-minutes."]}}